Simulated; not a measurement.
{"formula": "Ni12Zn3Ga", "space_group": "P4/mmm", "property": "Bader charges", "method": {"name": "r²SCAN, with Bader's analysis of the density", "program": "our DFT code", "known_error": "In our tests on over 100 crystals, our DFT code's and VASP's mean charges of an element differed by 0.01 e in the median, and by about 0.3 e at most, in perchlorates, where our DFT code's match a calculation with all the electrons."}, "notes": ["A Bader charge is not an oxidation state: in a salt it's usually smaller, and in an alloy it also counts how the atoms share the space.", "Our own script averages the atoms' charges, and gives any maximum of the density on a bond between two like atoms of a non-metal or metalloid to those atoms.", "Electrons between the atoms, as in an electride, count as an atom's unless the density has a maximum there.", "The remaining notes are on the crystal's structure and ground state.", "r²SCAN can give a metal moments that are too large, or that the real one lacks, and can choose the wrong order."], "structure": {"cell": {"a": 3.536, "c": 14.119}, "sites": [["Ni", "1a", 0, 0, 0], ["Ni", "1b", 0, 0, 0.5], ["Ni", "2g", 0, 0, 0.2499], ["Ni", "4i", 0, 0.5, 0.1248], ["Ni", "4i", 0, 0.5, 0.375], ["Zn", "1c", 0.5, 0.5, 0], ["Zn", "2h", 0.5, 0.5, 0.2496], ["Ga", "1d", 0.5, 0.5, 0.5]], "relaxed_in": "r²SCAN", "starting_structure": "a calculated one from the Alexandria database"}, "values": {"mean_charges_e": {"Ni": -0.12, "Zn": 0.32, "Ga": 0.46}, "mean_basin_volumes_Å3": {"Ni": 11.2, "Zn": 10.4, "Ga": 10.9}}, "ground_state": {"method": "r²SCAN", "program": "our DFT code", "energy_above_hull_meV_per_atom": 18, "magnetic_order": "ferromagnetic"}, "run_times": {"this_property": ["Our DFT code, r²SCAN single point with Bader charges (16 atoms, 1,176 k-points, spin-polarised): 51 s on 16 vCPUs (AMD EPYC)."]}}